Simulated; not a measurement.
{"formula": "Cu10Te4S13", "space_group": "Cm", "property": "Bader charges", "method": {"name": "r²SCAN, with Bader's analysis of the density", "program": "our DFT code", "known_error": "In our tests on over 100 crystals, our DFT code's and VASP's mean charges of an element differed by 0.01 e in the median, and by about 0.3 e at most, in perchlorates, where our DFT code's match a calculation with all the electrons."}, "notes": ["Sites are numbered by element in the order of the structure's list, and are given only where an element's atoms differ by 0.05 e or more.", "A Bader charge is not an oxidation state: in a salt it's usually smaller, and in an alloy it also counts how the atoms share the space.", "Our own script averages the atoms' charges, and gives any maximum of the density on a bond between two like atoms of a non-metal or metalloid to those atoms.", "The values leave out spin–orbit coupling.", "The remaining notes are on the crystal's structure and ground state.", "r²SCAN puts Cu's and Ag's filled d levels too high, so such a compound's gap is typically 0.6 to 1.1 eV too narrow, and can close."], "structure": {"cell": {"a": 10.142, "b": 14.619, "c": 8.914, "beta": 124.49}, "sites": [["Cu", "2a", 0, 0, 0], ["Cu", "2a", 0.4311, 0, 0.9897], ["Cu", "4b", 0.0952, 0.3742, 0.7456], ["Cu", "4b", 0.2147, 0.2545, 0.4976], ["Cu", "4b", 0.3305, 0.1098, 0.2265], ["Cu", "4b", 0.3356, 0.3747, 0.2451], ["Te", "2a", 0.2112, 0, 0.5283], ["Te", "2a", 0.6991, 0, 0.4696], ["Te", "4b", 0.4698, 0.2646, 0.9831], ["S", "2a", 0.2286, 0, 0.02], ["S", "2a", 0.7419, 0, 0.7711], ["S", "2a", 0.9631, 0, 0.2229], ["S", "4b", 0.0781, 0.3867, 0.9921], ["S", "4b", 0.1995, 0.2363, 0.7438], ["S", "4b", 0.3419, 0.1263, 0.4807], ["S", "4b", 0.3693, 0.3747, 0.5203], ["S", "4b", 0.453, 0.2401, 0.2453]], "relaxed_in": "r²SCAN", "starting_structure": "a calculated one from the Open Quantum Materials Database"}, "values": {"mean_charges_e": {"Cu": 0.53, "Te": 1.01, "S": -0.72}, "charges_of_unlike_sites_e": {"Cu1": 0.52, "Cu2": 0.52, "Cu3": 0.54, "Cu4": 0.55, "Cu5": 0.49, "Cu6": 0.54, "S1": -0.89, "S2": -0.72, "S3": -0.71, "S4": -0.71, "S5": -0.67, "S6": -0.71, "S7": -0.69, "S8": -0.72}, "mean_basin_volumes_Å3": {"Cu": 13.9, "Te": 25.8, "S": 23.2}}, "ground_state": {"method": "r²SCAN", "program": "our DFT code", "energy_above_hull_meV_per_atom": 19, "magnetic_order": "none"}, "run_times": {"this_property": ["Our DFT code, r²SCAN single point with Bader charges (27 atoms, 72 k-points): 48 s on 16 vCPUs (AMD EPYC)."]}}